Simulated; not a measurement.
{"fragment": "AlH(CH3)2", "formula": "AlC2H7", "face": "γ-TiAl(110)", "about": "Part of a network of reactions for the thermal atomic layer deposition of TiAl on itself. The slab was cut from the crystal at rev-vdW-DF2's lattice (a = 2.808, c = 4.064 Å), and is 8.4 Å thick, with its lowest 57% of atoms held and Al outermost. Its indices are those of the usual four-atom cell, whose a is √2 times that one. In rev-vdW-DF2 it had the lowest surface energy, by only 1 to 3%, of 8 endings of 5 low-index faces that aren't polar, each in its smallest cell, at chemical potentials midway between those of the film's equilibria with its two neighbouring solids. In rev-vdW-DF2's tests of this slab with Cl, CO and an adatom, a finer k-mesh than the energies' moved an energy of adsorption by up to 0.02 eV (1.3%), a wider cell (where the site was the same) by 0.02 eV (1.4%), and more held layers by 0.09 eV (6.0%), where the percentages are of those energies' mean size. The film is taken to be this form of the crystal, though it may grow in another, or be amorphous. The clean slab has no moment in rev-vdW-DF2, but r²SCAN+rVV10 has a magnetic state that is 5 meV an atom lower, which isn't used.", "method": "Plane-wave PAW DFT. rev-vdW-DF2 made the structures and vibrations, from starts that learned potentials proposed, and r²SCAN+rVV10, optB88-vdW and RPBE are single points on those structures. optB88-vdW is close kin to rev-vdW-DF2, so their agreement shows little, and RPBE has no dispersion, so it binds large fragments too weakly. A star marks what is adsorbed. Each fragment is alone in its cell on a clean face, where a film that grows is crowded and rough. Energies are electronic, with no zero-point energy unless they say so. The slab is Al48Ti36, with its lowest 48 atoms held, in a cell of 1.37 nm² by 25 Å, with a dipole correction. Its k-mesh is 2×2 shifted for structures and 3×3 for energies, which are extrapolated from a Gaussian smearing of 0.2 eV. Each energy had a search for lower electronic states. rev-vdW-DF2's also tested for a magnet, and the other methods have spin only where it found one. Free molecules and solids were relaxed in rev-vdW-DF2 too, in cells and meshes of their own, and each method has one cutoff for them and the slab. Atoms count as bonded within 1.22 times the sum of their covalent radii plus 0.1 Å, and hollows of different stacking aren't told apart. Wavenumbers are with the slab held still, so by the reduced mass the stretch of a bond to one of its atoms is too low, by up to about half where that atom is much the lighter.", "search": "The learned potential PET-MAD relaxed 112 starts, which were made by bringing the free molecule down onto the face, and as that could put its centre on the slab, 48 more that were docked. It then tried 64 changes to the lowest. Another learned potential relaxed 144 more starts. DFT relaxed 5 of the proposed structures.", "known_errors": ["Against 9 binding energies of H, O and small molecules on Ru, Rh and Ir, derived from measurements, the mean absolute error was 0.33 eV (29% of the mean size) in rev-vdW-DF2, 0.49 (43%) in r²SCAN+rVV10, 0.33 (29%) in optB88-vdW and 0.29 (25%) in RPBE. In rev-vdW-DF2, all of them were too strong. RPBE's error is mostly that of NH₃ and two alkanes, which it binds too weakly or not at all. In rev-vdW-DF2, 7 differences between them of over 0.2 eV (0.61 on average) were 25% off, and 100% had the right sign. So rev-vdW-DF2 missed our pass mark (0.2 eV and 25%, with differences under 50% off and 85% right in sign). Trends between faces are barely tested. No measured case had a halogen, a precursor or a large ligand, or was on Mo or a compound.", "In all 26 whole reactions that were checked against tabulated enthalpies (of metal halides, carbonyls and RuO₄), all four methods put the way from the gaseous precursor to the film too far uphill, by a mean 1.6 to 1.9 eV a molecule (47% to 57% of the mean size). Their spread doesn't show this error, and how it's shared among the steps is unknown.", "A random 75 early fragments were searched again, about three times as hard and from another seed. In rev-vdW-DF2 that found a state over 0.1 eV lower (3% of a mean formation energy) in 6 of them, by at most 0.8 eV. The larger ones among them had had about 50 to 65 starts on PET-MAD, where later ones have 112."], "first_starts_that_became_something_else_on_PET-MAD": {"Al(CH3)2* + H*": 2}, "adsorption_energy_eV": {"reaction": "AlH(CH3)2(g) → AlH(CH3)2*", "rev-vdW-DF2": -1.58, "r²SCAN+rVV10": -1.81, "optB88-vdW": -1.5, "RPBE": -0.85, "range": "0.96 eV, 67% of their mean size (0.31 eV without RPBE)", "signs": "agree"}, "formation_energy_eV": {"reaction": "Al(solid) + 2 CH4(g) → AlH(CH3)2* + 0.5 H2(g)", "rev-vdW-DF2": 0.2, "r²SCAN+rVV10": 0.14, "optB88-vdW": 0.11, "RPBE": 0.97, "range": "0.86 eV, 242% of their mean size (0.09 eV without RPBE)", "signs": "agree"}, "desorption": {"about": "Whole, by detailed balance with an ideal gas, assuming that every collision sticks with no barrier, on 15 sites a nm². It may react sooner. The adsorbate's atoms vibrate harmonically on a rigid slab, with imaginary modes and those under 50 cm⁻¹ raised to that, which understates the entropy of what is loosely bound.", "°C": [200, 300, 400], "rev-vdW-DF2_zero_point_change_on_adsorbing_eV": 0.02, "free_energy_of_adsorption_at_10_Pa_eV": {"rev-vdW-DF2": [-0.23, 0.05, 0.32], "r²SCAN+rVV10": [-0.46, -0.18, 0.09], "optB88-vdW": [-0.14, 0.13, 0.4], "RPBE": [0.51, 0.78, 1.06]}, "log10_rate_constant_per_s": {"rev-vdW-DF2": [1.6, 4.4, 6.3], "r²SCAN+rVV10": [-0.8, 2.4, 4.6], "optB88-vdW": [2.5, 5.1, 7.0], "RPBE": [9.4, 10.9, 11.9], "range": [10.2, 8.5, 7.3], "range_without_RPBE": [3.3, 2.7, 2.4]}}, "in_rev-vdW-DF2": {"bonded": "Al to 2 Al and 2 Ti; C to 1 Al; H to 1 Al and 1 Ti", "bonds_to_the_slab_Å": {"Al1–Al(s)": [2.54, 2.73], "Al1–Ti(s)": [2.75, 2.92], "C2–Al(s)": [2.13], "H10–Ti(s)": [1.87], "H10–Al(s)": [2.03]}, "own_bonds_Å": {"Al1–C2": 2.31, "Al1–C6": 1.98, "Al1–H10": 1.9}, "bader_charge_e": -1.14, "bader_charges_e": {"Al1": 1.18, "C2": -0.87, "C6": -0.7}, "work_function_eV": {"clean": 4.29, "with_it": 4.13}, "d_band_centre_of_the_bonded_atoms_when_clean_eV": 1.13, "largest_move_of_a_slab_atom_Å": 0.43, "wavenumbers_cm-1": "62 88 100 105 148 188 211 225 254 386 505 549 614 622 650 670 730 1176 1194 1264 1382 1387 1396 1406 2900 2921 2960 2994 2999 3000", "poses_and_their_eV_above_it_on_the_structures_mesh": [["Al to 2 Al and 2 Ti; C to 1 Al; H to 1 Al and 1 Ti", 0.0], ["Al to 2 Al and 1 Ti; C to 1 Al; H to 1 Al", 0.08], ["Al to 4 Al and 1 Ti; C to 1 Al; H to 1 Al", 0.09]], "structure_Å": "Al1 0.00 0.00 1.33; C2 2.09 0.01 2.31; H3 1.78 -0.83 2.95; H4 1.86 0.95 2.84; H5 3.19 -0.05 2.29; C6 -0.93 -0.09 3.07; H7 -0.71 -1.04 3.58; H8 -0.60 0.73 3.73; H9 -2.03 -0.01 2.98; H10 0.41 1.73 0.67; Ti(s) -0.08 -1.42 -1.22; Ti(s) -0.06 1.30 -1.09; Al(s) 2.27 -0.15 0.19; Al(s) -2.35 -0.07 -0.05; Al(s) 2.00 2.77 -0.03"}, "run_times": ["a search for a fragment's poses with the learned potential PET-MAD (94 atoms): 965 s on 16 vCPUs (AMD EPYC).", "relaxations with a learned potential, and not DFT (94 atoms): 32 s on one shared H100.", "rev-vdW-DF2 relaxation of a slab, 6 runs (84 to 94 atoms): 24 to 256 s each on 16 vCPUs (AMD EPYC, Intel Xeon).", "rev-vdW-DF2 single point on a slab, with a search for lower electronic states, 4 runs (84 to 94 atoms): 22 to 463 s each on 16 vCPUs (AMD EPYC).", "r²SCAN+rVV10 single point on a slab, with a search for lower electronic states, 2 runs (84 to 94 atoms): 85 to 182 s each on 16 vCPUs (AMD EPYC).", "optB88-vdW single point on a slab, with a search for lower electronic states, 2 runs (84 to 94 atoms): 35 to 50 s each on 16 vCPUs (AMD EPYC).", "RPBE single point on a slab, with a search for lower electronic states, 2 runs (84 to 94 atoms): 26 to 54 s each on 16 vCPUs (AMD EPYC).", "rev-vdW-DF2 force constants of an adsorbate by finite differences in the DFT code, 2 runs (94 atoms): 342 to 486 s each on 16 vCPUs (AMD EPYC)."]}